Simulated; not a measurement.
{"series": "Guests put into the same voids of amorphous ZrB₂, in which only the guest changes", "guest": "Ga", "host": "amorphous ZrB₂", "what": "One extra Ga atom, put in turn into each cell's roomiest void and the roomiest that lies 4.5 Å or more from that, and the lowest way that was found out of the place in which it comes to rest. That can be the site of a host atom, which it has pushed away. These are single hops, often uphill or with neighbours moving too, and not a path across the film.", "method": "Plane-wave PAW DFT in our DFT code, in neutral cells at the host's own lattice, with a Gaussian smearing of 0.1 eV and no vibrational terms. r²SCAN relaxed the atoms to about 0.025 eV/Å, and ran climbing-image elastic bands to 0.06, at the one k-point (¼, ¼, ¼) and without the program's default test that a top has only one unstable direction. Its energies are single points with a search for lower electronic states, on a shifted 2×2×2 mesh, with a smooth cutoff centred on 510 eV, and are extrapolated to no smearing. PBEsol and RPBE have the same structures, scaled to the host's volume in that functional, with no relaxation or search of their own, so a very low barrier can come out negative. They start from r²SCAN's state, or for a foreign guest from V to Ni afresh, with a moment on it.", "search": "The learned potential PET-MAD-S 1.6 let the guest fall, up to six times, to any lower state that it found within 2 Å or behind a barrier under 0.3 eV. It then pulled it in up to 16 directions until it rested in a well 2 Å or more away, and relaxed up to six of those paths. r²SCAN ran up to four of the lowest. From r²SCAN's start, another learned potential then made bands to up to 32 points around the guest, and r²SCAN ran up to three of the lowest. Where r²SCAN met a lower start, both searches proposed again from there, for up to six rounds in all. r²SCAN's lowest band from the last start that moves the guest 1.8 Å or more is given, with any that ends in a well preferred.", "definitions": "The solution energy is the cell's with the guest, less the host's and that of an atom of the guest's element. Where the host relaxed to a lower state once the guest was taken out, that state is the reference (host_settled_by_eV). The barrier is the path's top over its start, and the top over the element is the sum of those two. Any settling of the glass along the path counts in its top and end. An element's reference is its crystal, relaxed in each functional: orthorhombic (α) Ga. A rate is (kT/h) exp(−barrier/kT), with that prefactor assumed, for a guest that is already at the start. It ignores the hop back, and so is no rate of diffusion. Neighbours lie within 0.45 Å of the sum of the two covalent radii. Charges and volumes are Bader's, and are null where the program warned of unstable basins at or beside the guest, and for Be, whose charges proved erratic. Moments are Hirshfeld's, and in a host that is otherwise no magnet a small one on the cell alone may be an artefact. atoms_near lists those within 3.6 Å of the guest, by their x, y and z from it in Å. band is at the one k-point, and gives each image's distance of the guest from its start in Å, and its energy in eV. Of the other bands, an unfinished one was usually stopped as too high, so its top is no saddle, and one to no well ends under 0.05 eV below its top. band's_warnings are the program's own codes. estimated_change_at_a_relaxed_volume_eV comes from the pressures and the bulk modulus, and isn't included in any value.", "lab_check": "This missed its check. It rests on three loose measurements of Cu's activation energy, with a mark of 25% on average. The last probably includes the energy of solution, and our mean top over the element is 58% under it. We found no value that we could use for amorphous Ta–N, Ta–Si–N, Ti–Si–N, W–N or a carbide. In 32 scored cases in metallic glasses the same barrier was on average 53% off, and too low in all. So these single hops' barriers and rates shouldn't be taken for those of long-range diffusion. No solution energy was checked.", "known_errors": "Sites differ, so in nitrides and carbides a case's mean solution energy has a standard error of about 0.24 eV (34% of its typical size), and its mean barrier one of 0.23 eV (18%). In other hosts those are 0.16 eV (26%) and 0.18 eV (16%). A missed path leaves a barrier too high, and a missed site leaves a solution energy too high and usually its barrier too low. A settling of the glass that no run exposed counts as binding, and leaves a solution energy too low. The later rounds of the search lowered the first round's top by over 0.1 eV in 161 of 791 voids. In 5% of hops the motion across the top is chiefly the host's, so the barrier of the guest's own step may differ. In 15 cases, a search twice as hard from another seed moved 90 solution energies by a mean of 0.24 eV (31% of their mean size): 22 down and 14 up by over 0.1 eV, and at worst by 2.0. It moved 88 barriers by a mean of 0.29 eV (22% of their mean size): 22 down and 24 up by over 0.1 eV, and at worst by 2.5. It moved those 15 cases' mean barriers by a mean of 0.16 eV (12% of their mean size). Going from the one k-point to the mesh moved 1309 barriers of voids and vacancies by a mean of 0.05 eV (5% of their mean size), and a 3×3×3 mesh then moved 16 voids' barriers by a mean of 0.02 eV (1% of their mean size). VASP's r²SCAN, on the same structures, differed from 23 barriers by a mean of 0.005 eV (0.5% of their mean size). The test of a top's order left 13 voids' barriers unchanged, 12 of them in metallic glasses. Three more, in trial cells of nitrides, gave no comparison, as the repeat found a lower start. No larger cell was tried.", "the_host": {"cells": "3 periodic cells with no surface, chosen from four or five for a low energy and no strong Bragg peak, though so small a cell can be partly ordered or demixed. Learned potentials quenched them from the melt (NEP89, under 1 GPa, at about 9 and 40 K/ps). The learned PET-MAD-S 1.6 annealed each briefly and kept whichever of 600 or more local disturbances, swaps of unlike atoms among them, lowered it, and r²SCAN relaxed it to about zero stress. Such a glass can still settle further, and a deposited film can be more porous, less pure or crystalline.", "atoms_in_a_cell": {"B": 80, "Zr": 40}, "in_r²SCAN_without_spin": {"density_g_cm3": 5.58, "one_cell's_rough_bulk_modulus_GPa": 190, "states_at_the_Fermi_level_per_eV_and_atom": 0.25, "mean_Bader_charges_e": {"B": -0.79, "Zr": 1.57}}}, "over_the_voids": {"solution_energy_eV": {"count": 6, "mean": {"r²SCAN": 0.69, "PBEsol": 0.44, "RPBE": 0.77}, "r²SCAN's_range": [-0.25, 1.48], "r²SCAN's_standard_error": 0.24, "methods'_agreement_beyond_0.05_eV": {"on_each_member's_sign": {"agree": 6, "disagree": 0}, "on_each_pair's_order": {"agree": 15, "disagree": 0}}}, "barrier_eV": {"count": 6, "mean": {"r²SCAN": 1.68, "PBEsol": 1.84, "RPBE": 1.63}, "r²SCAN's_range": [1.39], "r²SCAN's_standard_error": 0.09, "methods'_agreement_beyond_0.05_eV": {"on_each_member's_sign": {"agree": 6, "disagree": 0}, "on_each_pair's_order": {"agree": 8, "disagree": 2, "too_close_to_tell": 5}}}, "top_over_the_element_eV": {"count": 6, "mean": {"r²SCAN": 2.38, "PBEsol": 2.28, "RPBE": 2.4}, "r²SCAN's_range": [2.92], "r²SCAN's_standard_error": 0.19, "methods'_agreement_beyond_0.05_eV": {"on_each_member's_sign": {"agree": 6, "disagree": 0}, "on_each_pair's_order": {"agree": 13, "disagree": 1, "too_close_to_tell": 1}}}}, "voids": [{"cell": 1, "solution_energy_eV": {"r²SCAN": 1.06, "PBEsol": 0.89, "RPBE": 1.19}, "barrier_eV": {"r²SCAN": 1.79, "PBEsol": 1.79, "RPBE": 1.66}, "top_over_the_element_eV": {"r²SCAN": 2.85, "PBEsol": 2.68, "RPBE": 2.85}, "end_over_start_eV": {"r²SCAN": 0.94, "PBEsol": 0.8, "RPBE": 0.8}, "log10_of_the_hop's_rate_per_s": {"100 °C": {"r²SCAN": -11.2, "PBEsol": -11.3, "RPBE": -9.5, "spread": 1.8}, "400 °C": {"r²SCAN": -0.2, "PBEsol": -0.3, "RPBE": 0.7, "spread": 1.0}}, "in_r²SCAN": {"start's_distance_from_the_void_Å": 0.5, "at_the_start": {"neighbours": {"B": {"count": 4, "shortest_Å": 2.1, "mean_Å": 2.13}, "Zr": {"count": 6, "shortest_Å": 2.57, "mean_Å": 2.79}}, "charge_e": -0.24, "volume_Å³": 13.4, "moment_μB": 0.0, "atoms_near": "B 0.26 -0.43 -2.04; B 0.94 -0.44 1.83; B 1.33 0.76 -1.50; B -0.01 -1.92 1.02; Zr -2.44 -0.75 0.20; Zr 1.87 1.72 0.87; Zr 2.16 -1.67 -0.05; Zr -0.93 2.30 -1.15; B -0.44 -1.14 2.52; Zr -1.08 1.52 2.09; B -1.45 0.06 -2.48; Zr -1.11 -2.85 -1.13; B 1.84 -0.62 -2.70; B 1.57 2.50 -1.73; B -2.81 1.97 0.39; B 2.59 -0.43 2.28; B -0.01 3.39 0.96"}, "host_atoms_displaced_over_1_Å_at_the_start": {}, "rise_in_the_cell's_pressure_on_insertion_GPa": 2.02, "estimated_change_at_a_relaxed_volume_eV": {"solution_energy": -0.1, "barrier": -0.06}, "at_the_top": {"neighbours": {"B": {"count": 5, "shortest_Å": 2.13, "mean_Å": 2.27}, "Zr": {"count": 5, "shortest_Å": 2.58, "mean_Å": 2.72}}, "charge_e": -0.2, "volume_Å³": 14.0, "moment_μB": 0.0, "atoms_near": "B 1.88 -0.74 0.69; B -0.34 -2.11 0.41; B -0.13 -0.20 -2.30; B -0.83 -1.21 1.81; B 1.01 0.97 -1.96; Zr 1.67 1.90 0.48; Zr -2.51 -0.74 -0.13; Zr 1.52 -1.86 -1.25; Zr -1.38 1.60 1.79; Zr -1.14 2.23 -1.51; B 2.43 -0.31 2.15; B -1.77 0.11 -2.83; B 3.37 0.05 0.54; B -0.25 3.44 0.58; B 1.48 -0.28 -3.16"}, "moving_most_across_the_top": "B, 2.1 Å from the guest", "at_the_end": {"neighbours": {"B": {"count": 4, "shortest_Å": 2.08, "mean_Å": 2.22}, "Zr": {"count": 7, "shortest_Å": 2.66, "mean_Å": 2.91}}, "charge_e": -0.34, "volume_Å³": 15.7, "moment_μB": 0.0}, "jump_Å": 2.04, "neighbours_left_behind": 5, "other_atoms_that_moved_over_1_Å": ["B 2.8", "B 1.1"], "band": [[0.0, 0.0], [0.2, 1.37], [0.5, 1.84], [0.9, 1.26], [1.1, 1.14], [1.9, 1.01], [2.0, 0.82]], "other_bands'_tops_eV": ["2.32", "2.32", "2.31 (unfinished)", "2.32 (unfinished)", "3.19 (unfinished)"], "moved_with_spin": false, "rise_in_the_cell's_pressure_from_start_to_top_GPa": 0.54}}, {"cell": 1, "solution_energy_eV": {"r²SCAN": 0.81, "PBEsol": 0.53, "RPBE": 0.87}, "barrier_eV": {"r²SCAN": 1.39, "PBEsol": 1.97, "RPBE": 1.45}, "top_over_the_element_eV": {"r²SCAN": 2.2, "PBEsol": 2.5, "RPBE": 2.32}, "end_over_start_eV": {"r²SCAN": 1.29, "PBEsol": 1.84, "RPBE": 1.33}, "log10_of_the_hop's_rate_per_s": {"100 °C": {"r²SCAN": -5.9, "PBEsol": -13.8, "RPBE": -6.7, "spread": 7.9}, "400 °C": {"r²SCAN": 2.7, "PBEsol": -1.6, "RPBE": 2.3, "spread": 4.3}}, "in_r²SCAN": {"start's_distance_from_the_void_Å": 0.9, "at_the_start": {"neighbours": {"B": {"count": 4, "shortest_Å": 2.07, "mean_Å": 2.22}, "Zr": {"count": 5, "shortest_Å": 2.6, "mean_Å": 2.82}}, "charge_e": -0.09, "volume_Å³": 15.4, "moment_μB": 0.0, "atoms_near": "B -0.92 1.69 0.76; B -1.61 1.25 -0.92; B -0.88 -1.85 0.93; B 0.90 1.78 1.16; Zr 1.76 -1.82 0.59; Zr -1.43 -1.03 -2.00; B 2.04 0.55 1.68; Zr -0.06 -0.35 2.86; Zr 0.88 2.46 -1.30; Zr -2.77 -0.21 1.18; B -0.39 -3.10 -0.22; B -1.10 1.59 -2.66; B 0.53 -2.78 -1.83; B -1.68 1.85 2.32; B -3.26 0.53 -1.11"}, "host_atoms_displaced_over_1_Å_at_the_start": {"B": 1, "Zr": 1}, "rise_in_the_cell's_pressure_on_insertion_GPa": 1.65, "estimated_change_at_a_relaxed_volume_eV": {"solution_energy": -0.07, "barrier": -0.34}, "at_the_top": {"neighbours": {"B": {"count": 3, "shortest_Å": 1.97, "mean_Å": 2.03}, "Zr": {"count": 6, "shortest_Å": 2.5, "mean_Å": 2.96}}, "charge_e": -0.2, "volume_Å³": 16.8, "moment_μB": 0.0, "atoms_near": "B 1.27 -1.21 0.90; B -2.00 0.20 -0.39; B 1.49 0.40 1.38; Zr -0.14 0.77 -2.38; B -2.53 0.44 1.19; B 1.03 -0.81 2.53; Zr -1.29 2.56 0.36; Zr 2.74 -0.54 -1.04; Zr -1.12 -1.99 2.08; Zr 2.15 2.23 0.19; Zr 0.64 -3.10 -0.34; B -2.63 -0.22 -1.90; B 1.41 -2.43 1.95"}, "moving_most_across_the_top": "the guest", "at_the_end": {"neighbours": {"B": {"count": 4, "shortest_Å": 2.06, "mean_Å": 2.12}, "Zr": {"count": 5, "shortest_Å": 2.68, "mean_Å": 2.97}}, "charge_e": 0.0, "volume_Å³": 15.6, "moment_μB": 0.0}, "jump_Å": 2.35, "neighbours_left_behind": 5, "other_atoms_that_moved_over_1_Å": ["B 2.0", "B 1.3"], "band": [[0.0, 0.0], [0.1, 0.23], [0.2, 0.54], [0.2, 0.51], [0.2, 0.71], [0.4, 0.84], [1.0, 1.23], [1.5, 1.35], [2.0, 1.38], [2.1, 1.37], [2.4, 1.28]], "other_bands'_tops_eV": ["1.70 (unfinished)", "1.88 (unfinished)", "2.13 (unfinished)", "2.25 (unfinished)"], "moved_with_spin": false, "rise_in_the_cell's_pressure_from_start_to_top_GPa": 2.57}}, {"cell": 2, "solution_energy_eV": {"r²SCAN": -0.25, "PBEsol": -0.43, "RPBE": -0.19}, "barrier_eV": {"PBEsol": 1.95, "RPBE": 1.83}, "top_over_the_element_eV": {"PBEsol": 1.52}, "end_over_start_eV": {"PBEsol": 1.52}, "log10_of_the_hop's_rate_per_s": {"100 °C": {"r²SCAN": -12.8, "PBEsol": -13.4, "RPBE": -11.9, "spread": 1.5}, "400 °C": {"r²SCAN": -1.1, "PBEsol": -1.5, "RPBE": -0.6, "spread": 0.9}}, "in_r²SCAN": {"start's_distance_from_the_void_Å": 0.4, "at_the_start": {"neighbours": {"B": {"count": 3, "shortest_Å": 2.36, "mean_Å": 2.4}, "Zr": {"count": 6, "shortest_Å": 2.71, "mean_Å": 2.83}}, "charge_e": -0.43, "volume_Å³": 17.0, "moment_μB": 0.0, "atoms_near": "B 2.16 -0.06 0.96; B 1.30 1.18 1.60; B -1.10 2.00 0.95; B -1.86 -1.93 -0.23; Zr -2.14 -0.10 1.66; Zr 1.70 1.31 -1.70; B -0.16 1.47 2.32; Zr 0.59 -1.04 2.56; Zr -0.63 -1.35 -2.44; Zr 0.69 -2.84 -0.05; Zr -1.70 1.68 -1.69; B 1.82 -1.35 -1.90; B -3.02 -0.72 -0.61; B 2.69 -1.67 1.39"}, "host_atoms_displaced_over_1_Å_at_the_start": {}, "rise_in_the_cell's_pressure_on_insertion_GPa": 1.6, "estimated_change_at_a_relaxed_volume_eV": {"solution_energy": -0.06, "barrier": -0.05}, "at_the_top": {"neighbours": {"B": {"count": 2, "shortest_Å": 2.05, "mean_Å": 2.25}, "Zr": {"count": 5, "shortest_Å": 2.52, "mean_Å": 2.77}}, "charge_e": -0.23, "volume_Å³": 16.8, "moment_μB": 0.0, "atoms_near": "B 1.00 0.87 1.57; B 1.41 -0.81 1.83; Zr -0.87 -2.35 0.28; Zr 0.32 2.26 -1.27; B 1.61 0.29 -2.14; B -0.15 1.99 1.83; Zr -2.04 -0.42 -1.85; Zr 2.86 0.25 0.15; B 0.95 -2.38 -1.50; B -0.02 0.56 -2.93; Zr -0.67 -0.23 2.96; B 2.27 -1.38 -1.64; B -3.27 -1.16 0.32; B -0.57 -2.77 -2.12"}, "moving_most_across_the_top": "the guest", "at_the_end": {"neighbours": {"B": {"count": 5, "shortest_Å": 2.1, "mean_Å": 2.25}, "Zr": {"count": 6, "shortest_Å": 2.53, "mean_Å": 2.88}}, "charge_e": 0.04, "volume_Å³": 13.5, "moment_μB": 0.0}, "jump_Å": 2.41, "neighbours_left_behind": 5, "other_atoms_that_moved_over_1_Å": ["B 2.7", "B 1.6"], "band": [[0.0, 0.0], [0.0, 0.3], [0.0, 0.35], [0.1, 0.8], [0.1, 1.13], [0.1, 0.88], [0.1, 0.36], [0.8, 1.19], [1.6, 1.86], [2.2, 1.65], [2.4, 1.54]], "other_bands'_tops_eV": ["2.44 (unfinished)", "2.44 (unfinished)", "2.56 (unfinished)", "3.09 (unfinished)", "3.47 (unfinished)"], "moved_with_spin": false, "rise_in_the_cell's_pressure_from_start_to_top_GPa": 0.6}}, {"cell": 2, "solution_energy_eV": {"r²SCAN": 1.48, "PBEsol": 1.27, "RPBE": 1.58}, "barrier_eV": {"r²SCAN": 1.44, "PBEsol": 1.57, "RPBE": 1.37}, "top_over_the_element_eV": {"r²SCAN": 2.92, "PBEsol": 2.84, "RPBE": 2.96}, "end_over_start_eV": {"r²SCAN": 0.48, "PBEsol": 0.61, "RPBE": 0.45}, "log10_of_the_hop's_rate_per_s": {"100 °C": {"r²SCAN": -6.5, "PBEsol": -8.3, "RPBE": -5.6, "spread": 2.7}, "400 °C": {"r²SCAN": 2.4, "PBEsol": 1.4, "RPBE": 2.9, "spread": 1.5}}, "in_r²SCAN": {"start's_distance_from_the_void_Å": 0.2, "at_the_start": {"neighbours": {"B": {"count": 5, "shortest_Å": 2.09, "mean_Å": 2.23}, "Zr": {"count": 5, "shortest_Å": 2.54, "mean_Å": 2.74}}, "charge_e": -0.16, "volume_Å³": 13.6, "moment_μB": 0.0, "atoms_near": "B -0.50 0.62 -1.94; B 0.37 0.89 1.91; B -1.11 -1.07 -1.58; B -1.36 1.15 1.44; B 0.82 -0.83 2.10; Zr 0.21 2.52 -0.25; Zr 1.27 -2.21 -0.12; Zr -2.15 -1.37 0.81; Zr 2.86 0.64 0.45; Zr -2.67 1.07 -0.76; B 0.41 -0.64 -2.99; B 2.11 -0.23 -2.37; B 1.53 2.24 1.80; B -1.15 -2.91 -1.14; B -1.14 2.25 -2.33; B 2.46 -1.46 1.96; B 1.77 -1.80 -2.56; B -2.01 2.80 1.03"}, "host_atoms_displaced_over_1_Å_at_the_start": {}, "rise_in_the_cell's_pressure_on_insertion_GPa": 1.81, "estimated_change_at_a_relaxed_volume_eV": {"solution_energy": -0.08, "barrier": -0.06}, "at_the_top": {"neighbours": {"B": {"count": 4, "shortest_Å": 1.95, "mean_Å": 2.15}, "Zr": {"count": 6, "shortest_Å": 2.53, "mean_Å": 3.06}}, "charge_e": 0.05, "volume_Å³": 14.4, "moment_μB": 0.0, "atoms_near": "B -0.86 1.51 -0.88; B -0.65 0.03 -2.02; B 1.09 -0.02 -1.96; B -0.69 -2.17 0.18; Zr 1.73 -1.41 1.20; B 2.38 0.53 -0.95; Zr -1.57 -0.28 2.16; B 2.21 -1.08 -1.35; Zr -2.85 -1.01 -1.00; Zr 0.37 3.07 0.99; B -0.08 -2.86 1.57; Zr 0.38 -2.36 -2.30; Zr -2.60 2.10 0.54; B 0.24 -0.05 -3.43; Zr 1.25 2.44 -2.09; B 0.57 1.61 3.05; B -1.06 3.17 -1.11; B 1.11 -0.02 3.36; B -1.14 2.06 2.73"}, "moving_most_across_the_top": "the guest", "at_the_end": {"neighbours": {"B": {"count": 4, "shortest_Å": 2.01, "mean_Å": 2.11}, "Zr": {"count": 6, "shortest_Å": 2.66, "mean_Å": 2.89}}, "charge_e": -0.25, "volume_Å³": 14.8, "moment_μB": 0.0}, "jump_Å": 2.32, "neighbours_left_behind": 5, "other_atoms_that_moved_over_1_Å": ["B 2.2"], "band": [[0.0, 0.0], [0.1, 1.27], [0.4, 1.28], [1.0, 0.94], [1.5, 1.34], [1.9, 1.08], [2.1, 0.6], [2.3, 0.29]], "other_bands'_tops_eV": ["1.34", "1.95 (unfinished)", "1.95 (unfinished)", "2.78 (unfinished)"], "moved_with_spin": false, "rise_in_the_cell's_pressure_from_start_to_top_GPa": 0.6}}, {"cell": 3, "solution_energy_eV": {"r²SCAN": 0.44, "PBEsol": 0.14, "RPBE": 0.52}, "barrier_eV": {"r²SCAN": 1.73, "PBEsol": 1.78, "RPBE": 1.64}, "top_over_the_element_eV": {"r²SCAN": 2.17, "PBEsol": 1.92, "RPBE": 2.16}, "end_over_start_eV": {"r²SCAN": 1.67, "PBEsol": 1.7, "RPBE": 1.6}, "log10_of_the_hop's_rate_per_s": {"100 °C": {"r²SCAN": -10.5, "PBEsol": -11.2, "RPBE": -9.3, "spread": 1.9}, "400 °C": {"r²SCAN": 0.2, "PBEsol": -0.2, "RPBE": 0.9, "spread": 1.1}}, "host_settled_by_eV": {"r²SCAN": 0.14}, "in_r²SCAN": {"start's_distance_from_the_void_Å": 0.4, "at_the_start": {"neighbours": {"B": {"count": 4, "shortest_Å": 2.08, "mean_Å": 2.23}, "Zr": {"count": 5, "shortest_Å": 2.57, "mean_Å": 2.75}}, "charge_e": -0.01, "volume_Å³": 13.0, "moment_μB": 0.0}, "host_atoms_displaced_over_1_Å_at_the_start": {"B": 2}, "rise_in_the_cell's_pressure_on_insertion_GPa": 1.39, "estimated_change_at_a_relaxed_volume_eV": {"solution_energy": -0.1, "barrier": -0.08}, "at_the_top": {"neighbours": {"B": {"count": 3, "shortest_Å": 1.99, "mean_Å": 2.13}, "Zr": {"count": 6, "shortest_Å": 2.48, "mean_Å": 2.9}}, "charge_e": -0.18, "volume_Å³": 15.3, "moment_μB": 0.0}, "moving_most_across_the_top": "the guest", "at_the_end": {"neighbours": {"B": {"count": 4, "shortest_Å": 2.03, "mean_Å": 2.2}, "Zr": {"count": 5, "shortest_Å": 2.5, "mean_Å": 2.79}}, "charge_e": -0.18, "volume_Å³": 15.1, "moment_μB": 0.0}, "jump_Å": 2.13, "neighbours_left_behind": 5, "other_atoms_that_moved_over_1_Å": [], "band": [[0.0, 0.0], [0.2, 0.12], [0.5, 0.56], [0.9, 1.18], [1.4, 1.67], [1.8, 1.83], [2.1, 1.76]], "other_bands'_tops_eV": ["1.83", "1.83", "1.90", "0.99 (to no well)"], "moved_with_spin": false, "rise_in_the_cell's_pressure_from_start_to_top_GPa": 0.66}}, {"cell": 3, "solution_energy_eV": {"r²SCAN": 0.62, "PBEsol": 0.22, "RPBE": 0.66}, "barrier_eV": {"r²SCAN": 1.86, "PBEsol": 2.0, "RPBE": 1.83}, "top_over_the_element_eV": {"r²SCAN": 2.48, "PBEsol": 2.23, "RPBE": 2.48}, "end_over_start_eV": {"r²SCAN": 1.8, "PBEsol": 1.99, "RPBE": 1.79}, "log10_of_the_hop's_rate_per_s": {"100 °C": {"r²SCAN": -12.2, "PBEsol": -14.2, "RPBE": -11.8, "spread": 2.4}, "400 °C": {"r²SCAN": -0.8, "PBEsol": -1.9, "RPBE": -0.5, "spread": 1.4}}, "host_settled_by_eV": {"r²SCAN": 0.2}, "in_r²SCAN": {"start's_distance_from_the_void_Å": 0.5, "at_the_start": {"neighbours": {"B": {"count": 5, "shortest_Å": 2.13, "mean_Å": 2.25}, "Zr": {"count": 6, "shortest_Å": 2.71, "mean_Å": 2.97}}, "charge_e": 0.07, "volume_Å³": 13.5, "moment_μB": 0.0}, "host_atoms_displaced_over_1_Å_at_the_start": {}, "rise_in_the_cell's_pressure_on_insertion_GPa": 1.19, "estimated_change_at_a_relaxed_volume_eV": {"solution_energy": -0.08, "barrier": -0.13}, "at_the_top": {"neighbours": {"B": {"count": 3, "shortest_Å": 2.09, "mean_Å": 2.22}, "Zr": {"count": 4, "shortest_Å": 2.46, "mean_Å": 2.72}}, "charge_e": -0.23, "volume_Å³": 16.5, "moment_μB": 0.0, "atoms_near": "B 0.40 1.59 1.29; B 0.70 2.01 -0.30; B 0.38 1.06 -2.14; Zr -1.59 -0.82 -1.68; Zr 2.56 0.22 0.65; Zr -0.16 -0.95 2.50; B -1.09 1.43 2.14; B 1.78 -1.55 -1.51; B 1.95 0.19 -2.01; Zr 0.77 -2.98 0.14; B 0.77 2.91 -1.66; B -3.25 0.81 -1.13; B -1.86 -3.01 0.15"}, "moving_most_across_the_top": "the guest", "at_the_end": {"neighbours": {"B": {"count": 5, "shortest_Å": 2.23, "mean_Å": 2.31}, "Zr": {"count": 4, "shortest_Å": 2.49, "mean_Å": 2.66}}, "charge_e": -0.23, "volume_Å³": 15.8, "moment_μB": 0.0}, "jump_Å": 2.62, "neighbours_left_behind": 8, "other_atoms_that_moved_over_1_Å": ["Zr 1.1"], "band": [[0.0, 0.0], [0.2, 0.08], [0.3, 0.25], [0.8, 0.91], [1.4, 1.57], [2.1, 1.82], [2.6, 1.75]], "other_bands'_tops_eV": ["2.09", "2.06 (unfinished)", "2.08 (unfinished)", "2.21 (unfinished)", "2.21 (unfinished)"], "moved_with_spin": false, "rise_in_the_cell's_pressure_from_start_to_top_GPa": 1.04}}], "run_times": ["a search for paths on the learned potential PET-MAD-S 1.6 (121 atoms): 3,106 s on 16 vCPUs (Intel Xeon).", "r²SCAN relaxations and elastic bands in our DFT code, for a guest in a void, 14 runs (121 atoms): 35 to 91 s each on one H100.", "searches for saddles and their ends with a learned potential, and not DFT, 7 runs (121 atoms): 53 to 133 s each on one shared H100.", "searches for lower electronic states, and single points in r²SCAN, PBEsol and RPBE, in our DFT code, 10 runs (120 to 121 atoms): 23 to 74 s each on one H100.", "a search for paths on the learned potential PET-MAD-S 1.6 (121 atoms): 2,194 s on 4 vCPUs (AMD EPYC).", "r²SCAN relaxation of an element's crystal in our DFT code (4 atoms): 23 s on 8 vCPUs (AMD EPYC).", "PBEsol relaxation of an element's crystal in our DFT code (4 atoms): 18 s on 8 vCPUs (AMD EPYC).", "RPBE relaxation of an element's crystal in our DFT code (4 atoms): 18 s on 8 vCPUs (AMD EPYC).", "searches for lower electronic states, and single points in r²SCAN, PBEsol and RPBE, in our DFT code (120 atoms): 20 s on one H200."]}